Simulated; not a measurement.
{"step": "H in the O vacancy + H on a nearby anion → the vacancy + H₂, in a cell of charge +2", "site": "a vacancy of O", "place": "1.1 Å into the amorphous HfO₂ from interface 1, the upper (001) face of Si under HfO₂", "stack": "HfO₂ on Si(001)", "series": ["the reactions of one O vacancy (at O109, a vacancy of O) in a stack of HfO₂ on Si(001), by the reagent", "the step H in the O vacancy + H on a nearby anion → the vacancy + H₂, in a cell of charge +2, at the O vacancy of amorphous HfO₂ in a stack of HfO₂ on Si(001), by its depth at interface 1, the upper (001) face of Si under HfO₂"], "model": "The clean cell has 237 atoms and is 10.9 × 10.9 Å in the plane. It repeats 17 Å of Si and 14 Å of amorphous HfO₂, with no vacuum. The cell is a periodic stack of 17 Å of Si(001), at its own r²SCAN lattice in the plane, and 14 Å of amorphous HfO₂, of about 10.0 g/cm³. The channel's two faces have 24 Si–O and 4 Si–H bonds, and 2 Si–Si between their own atoms. The film has just enough oxygen to close every shell. The learned potentials NEP89 and PET-MAD melted the film and cooled it over about 160 ps, with restraints that kept the faces' chosen bonds, the layers and a small dipole, and kept it from crystallising. It was chosen from several such quenches for a clean gap and a weak field in the channel, in r²SCAN. r²SCAN made and undid 24 defects in it, to let it settle, and relaxed its atoms and its period. A real interface has many local structures, and this is only one model.", "method": "Plane-wave PAW DFT in our DFT code, with waves that fade out about a cutoff of 510 eV and end at 561, the one k-point (¼, ¼, ¼) and 0.01 eV of Gaussian smearing. A model of springs sketched routes for this step, with its possible partners and the sides from which they meet. A learned potential followed those, and proposed 4 routes. The meta-GGA r²SCAN took a single point at each one's top, and relaxed the ends of each, with all atoms free in a fixed lattice. It ran a climbing-image nudged elastic band of five inner images on 1 of them. The screened hybrid HSE06 then relaxed that route's ends and band again. The values in the double range-separated hybrid HISS are single points on HSE06's structures. A charge's periodic images are removed by this study's own solution of Komsa and Pasquarello's model for layered dielectrics. A band edge is the bulk's in the same functional, lined up by the potential in its layer. Every functional's start, top and end were solved with a search for lower electronic states. This is one step at one site of one model, and another mechanism can be lower. The energies have no vibrations, tunnelling or temperature.", "known_errors": "Against 10 measured activation energies of H₂'s reaction with dangling bonds and of the H's loss, with zero-point terms, HSE06 was 0.35 eV off on average (16% of their size). That missed our marks, but beat predicting no change between like cases. The others' mean misses were: HISS 0.36 eV (17%), r²SCAN 0.39 eV (18%). At the Si and Ge of a channel, its barriers counted from H₂ in the gas were on average 0.33 eV too low (21%), and its energies to free an H atom 0.48 eV too high (18%). Some of the measured barriers count from H₂ dissolved in the oxide, which could move that first error by 0.1 eV (6%) either way. Those are all in Si, SiGe, SiC or SiO₂, and no other material's, passivant's or step's energy was checked. In 162 cases drawn at random, a wider search from another seed found a top over 0.1 eV lower in r²SCAN for 11, by up to 1.05 eV (65% of its barrier). In 124 cases, VASP's r²SCAN barrier on the same structures differed by 0.01 eV on average (0.9%).", "notes": ["In r²SCAN the end's H₂ is stretched, so it is bound to the site and not free.", "In r²SCAN the end lies under 0.03 eV below the top, and so is hardly a minimum."], "conventions": "The reaction energy is the end's less the start's. Each is this route's own local minimum, with the reactants or the products side by side, and their lowest form can lie well under it. Atoms keep their numbers in the clean stack, but for added ones and the site's own H, which follow those, and z runs across the layers. Each near atom is given in one periodic image, so a bond may cross the cell's edge. An IAO charge is an atom's charge in our DFT code's intrinsic atomic orbitals. This thin cell's gap is wider than the bulk's, so it can hold a carrier on atoms that it would leave in a thick layer.", "bonds_in_HSE06": {"broken": ["Si98–H238", "O105–Hf138", "O144–H239"], "formed": ["O144–Hf171", "Hf148–O189", "Hf166–O178", "H238–H239"]}, "barrier_eV": {"HSE06": 2.87, "HISS": 3.11, "r²SCAN": 2.7}, "reverse_barrier_eV": {"HSE06": 0.03, "HISS": 0.05, "r²SCAN": 0.0}, "reaction_energy_eV": {"HSE06": 2.84, "HISS": 3.06, "r²SCAN": 2.7}, "agreement_of_the_functionals": {"spread_of_the_barrier": "0.41 eV, or 14% of HSE06's barrier", "all_give_the_reaction_energy_one_sign": true}, "paths": {"HSE06": {"distance_along_it_angstrom": [0.0, 0.78, 1.58, 2.22, 3.07, 3.71, 4.62], "uncorrected_energy_eV": [0.0, 0.08, 0.24, 0.43, 1.39, 2.77, 2.74], "lengths_angstrom": {"Si98–H238": [1.55, 1.56, 1.57, 1.58, 1.95, 2.36, 2.31], "O105–Hf138": [2.57, 2.69, 2.82, 2.98, 3.2, 3.23, 3.24], "Hf138–H238": [3.16, 3.13, 3.14, 3.14, 3.02, 2.92, 3.2], "Hf141–H238": [2.16, 2.17, 2.18, 2.23, 2.2, 2.26, 2.33], "O144–Hf171": [3.14, 2.86, 2.53, 2.42, 2.36, 2.19, 2.16], "O144–H239": [0.97, 0.96, 0.96, 0.96, 0.98, 1.62, 2.2], "Hf148–O189": [3.26, 2.96, 2.64, 2.47, 2.36, 2.36, 2.44], "Hf166–O178": [2.87, 2.67, 2.37, 2.22, 2.19, 2.21, 2.48], "H238–H239": [3.29, 3.09, 2.86, 2.43, 1.53, 0.84, 0.77]}}, "r²SCAN": {"distance_along_it_angstrom": [0.0, 0.65, 1.47, 2.22, 2.84, 3.53, 3.93], "uncorrected_energy_eV": [0.0, 0.05, 0.19, 0.46, 1.27, 2.61, 2.61], "lengths_angstrom": {"Si98–H238": [1.55, 1.55, 1.56, 1.59, 1.88, 2.3, 2.3], "O105–Hf138": [2.52, 2.61, 2.73, 2.92, 3.08, 3.12, 3.14], "Hf138–H238": [3.14, 3.11, 3.11, 3.06, 2.96, 2.9, 3.09], "Hf141–H238": [2.14, 2.15, 2.17, 2.23, 2.21, 2.27, 2.31], "O144–Hf171": [3.18, 2.94, 2.54, 2.42, 2.38, 2.19, 2.16], "O144–H239": [0.97, 0.97, 0.97, 0.97, 0.99, 1.7, 2.03], "Hf148–O189": [3.24, 2.99, 2.62, 2.43, 2.37, 2.38, 2.41], "Hf166–O178": [2.88, 2.71, 2.47, 2.35, 2.38, 2.43, 2.48], "H238–H239": [3.28, 3.12, 2.88, 2.2, 1.52, 0.82, 0.78]}}}, "hydrogen's_vibrations_in_r²SCAN": {"moving_atoms_with_all_others_held": ["H238", "H239"], "harmonic_modes_per_cm": {"start": [574, 693, 717, 886, 1953, 3517], "top": [305, 475, 738, 1020, 1139, 2952], "end": [293, 385, 668, 695, 969, 3673]}, "note": "The top's unstable mode needs atoms that are held here, so it isn't among these, and the top's zero-point term keeps a mode too many.", "zero_point_energy_to_add_eV": {"barrier": {"H": -0.106, "D": -0.075}, "reverse_barrier": {"H": -0.003, "D": -0.002}, "reaction_energy": {"H": -0.103, "D": -0.073}}}, "rates": {"about": "Estimates as (kT/h) exp(−barrier/kT), with any zero-point term above, and with no entropy or tunnelling. They are for atoms that already lie as at that end, so the supply of a reactant isn't in them. A barrier under 0.15 eV has none, nor has a path with no top between its ends, or an end that is held or that lies over a dip. The isotope ratio is from the harmonic partition functions of the modes above. An error of 0.1 eV is a factor of 18 at 125 °C, and of 6 at 400 °C.", "forward at 125 °C": {"log10_per_second": {"HSE06": -22.1, "HISS": -25.1, "r²SCAN": -19.9}, "spread_in_decades": 5.2, "rate_over_that_with_D_for_every_moving_H": 2.1}, "forward at 400 °C": {"log10_per_second": {"HSE06": -7.5, "HISS": -9.3, "r²SCAN": -6.3}, "spread_in_decades": 3.0, "rate_over_that_with_D_for_every_moving_H": 1.5}}, "electrons_in_HSE06": {"gap of Si, eV": 1.13, "start": {"iao_charges": {"H238": -0.24, "H239": 0.38, "Si98": 0.69, "Hf141": 1.53, "Hf138": 1.56, "O144": -0.78}}, "top": {"iao_charges": {"H238": -0.16, "H239": 0.17, "Si98": 0.74, "Hf141": 1.48, "Hf138": 1.48, "O144": -0.83}, "localised orbitals over the valence edge of Si": [{"eV": 0.73, "spin": "both", "filling": 0.0, "largest_shares": {"Si98": 0.29, "H238": 0.08, "Si85": 0.06, "Si90": 0.06}}]}, "end": {"iao_charges": {"H238": -0.06, "H239": 0.12, "Si98": 0.73, "Hf141": 1.48, "Hf138": 1.47, "O144": -0.83}, "localised orbitals over the valence edge of Si": [{"eV": 0.69, "spin": "both", "filling": 0.0, "largest_shares": {"Si98": 0.27, "H238": 0.07, "Si85": 0.07, "Si77": 0.06}}]}}, "ends_in_HSE06": {"start": [{"atom": "H238", "bonds_angstrom": {"Si98": 1.551, "Hf141": 2.156}, "bond_angles_degrees": [171.5]}, {"atom": "H239", "bonds_angstrom": {"O144": 0.966}}, {"atom": "Si98", "bonds_angstrom": {"H238": 1.551, "O105": 1.695, "Si90": 2.34, "Si89": 2.365}, "bond_angles_degrees": [99.1, 106.2, 106.7, 112.7, 113.8, 116.6]}, {"atom": "Hf141", "bonds_angstrom": {"O227": 1.969, "O189": 2.008, "O145": 2.049, "O164": 2.072, "O108": 2.132, "H238": 2.156}}, {"atom": "Hf138", "bonds_angstrom": {"O177": 2.027, "O200": 2.079, "O144": 2.136, "O214": 2.15, "O189": 2.157, "O226": 2.193, "O105": 2.572}}, {"atom": "O144", "bonds_angstrom": {"H239": 0.966, "Hf138": 2.136, "Hf182": 2.222}, "bond_angles_degrees": [111.3, 122.1, 125.3]}], "end": [{"atom": "H238", "bonds_angstrom": {"H239": 0.772, "Hf141": 2.332}, "bond_angles_degrees": [85.1]}, {"atom": "H239", "bonds_angstrom": {"H238": 0.772}}, {"atom": "Si98", "bonds_angstrom": {"O105": 1.635, "Si90": 2.284, "Si89": 2.32}, "bond_angles_degrees": [117.4, 117.8, 124.1]}, {"atom": "Hf141", "bonds_angstrom": {"O227": 1.959, "O145": 1.982, "O189": 2.001, "O164": 2.068, "O108": 2.158, "H238": 2.332}}, {"atom": "Hf138", "bonds_angstrom": {"O200": 1.966, "O177": 2.013, "O144": 2.043, "O214": 2.168, "O226": 2.174, "O189": 2.31}}, {"atom": "O144", "bonds_angstrom": {"Hf138": 2.043, "Hf171": 2.155, "Hf182": 2.347}, "bond_angles_degrees": [96.4, 100.2, 109.9]}]}, "near_atoms_in_HSE06_angstrom": {"start": {"H239": [-0.1, 1.67, 0.17], "H238": [0.06, -1.3, -1.25], "O144": [0.71, 1.64, 0.69], "O189": [-0.06, -0.88, 1.44], "Hf138": [1.9, -0.1, 1.02], "Hf141": [-1.23, -2.05, 0.3], "O227": [-2.6, -0.67, 0.55], "O105": [1.9, 0.34, -1.51], "O110": [-1.95, 1.85, -0.79], "Si98": [0.81, -0.6, -2.42], "Hf171": [-0.36, 0.27, 3.31], "Hf146": [-2.89, 1.36, 0.92], "O149": [-1.5, 1.72, 2.32], "O226": [2.2, -2.25, 0.73], "O214": [2.73, 1.63, 2.0], "Si99": [-1.73, 2.31, -2.35], "Hf182": [1.32, 3.3, 2.03], "Si89": [-0.82, 0.57, -3.66], "O200": [1.77, -0.49, 3.06], "O108": [-2.42, -3.07, -1.14], "O177": [3.91, -0.41, 0.97], "Si103": [3.0, 1.61, -1.99], "O164": [-0.36, -3.93, 0.37], "O114": [3.58, 2.19, -0.57], "O145": [-2.43, -3.04, 1.64], "O207": [0.93, 2.01, 3.76], "H111": [0.12, 4.49, -1.05], "Hf185": [-3.79, -1.47, 2.29], "Si90": [1.88, -2.3, -3.63], "O192": [1.87, 4.55, 0.49], "Hf148": [1.17, -2.75, 3.8], "Hf166": [4.11, -2.45, 1.66], "Hf236": [-3.81, -4.13, 0.15], "Si85": [3.17, -0.86, -5.02], "O178": [-5.21, -4.6, 2.74]}, "top, those over 0.1 Å from the start": {"H239": [0.0, 0.0, 0.0], "H238": [-0.07, -0.53, -0.65], "O144": [0.5, 0.88, 1.26], "O189": [0.11, -1.6, 1.9], "Hf138": [2.12, -0.41, 1.29], "Hf141": [-1.14, -2.19, 0.45], "O227": [-2.37, -0.68, 0.66], "O105": [1.91, 0.51, -1.8], "O110": [-2.05, 1.84, -0.92], "Si98": [0.96, -0.4, -2.77], "Hf171": [-0.4, 0.24, 3.15], "O149": [-1.64, 1.74, 2.38], "O226": [2.44, -2.51, 0.86], "O214": [2.78, 1.52, 2.05], "Hf182": [1.3, 3.06, 2.05], "Si89": [-0.87, 0.63, -3.77], "O200": [2.13, -0.75, 3.23], "O108": [-2.32, -3.09, -1.13], "O177": [3.99, -0.31, 0.73], "Si103": [3.06, 1.75, -2.09], "O164": [-0.35, -4.11, 0.38], "O114": [3.53, 2.31, -0.63], "O145": [-2.42, -3.14, 1.66], "O207": [0.95, 1.83, 3.8], "O192": [1.82, 4.35, 0.48], "Hf148": [1.14, -2.75, 3.69], "Hf166": [4.3, -2.97, 1.74], "Hf236": [-3.71, -4.22, 0.13], "O178": [-5.37, -4.5, 2.78]}, "end, those over 0.1 Å from the start": {"H239": [-0.27, -0.18, -0.36], "H238": [-0.24, -0.65, -0.97], "O144": [0.48, 0.99, 1.35], "O189": [0.09, -1.53, 1.86], "Hf138": [2.01, -0.38, 1.3], "Hf141": [-1.17, -2.23, 0.47], "O227": [-2.39, -0.7, 0.64], "O105": [1.92, 0.46, -1.83], "O110": [-2.04, 1.81, -0.92], "Si98": [1.03, -0.41, -2.89], "Hf171": [-0.4, 0.29, 3.18], "O149": [-1.69, 1.74, 2.41], "O226": [2.32, -2.46, 0.77], "O214": [2.79, 1.51, 2.03], "Hf182": [1.3, 3.07, 2.05], "Si89": [-0.84, 0.62, -3.8], "O200": [2.04, -0.7, 3.24], "O108": [-2.35, -3.12, -1.11], "O177": [3.99, -0.51, 0.96], "Si103": [3.07, 1.71, -2.09], "O164": [-0.37, -4.13, 0.4], "O145": [-2.44, -3.16, 1.68], "O207": [0.98, 1.88, 3.83], "Si90": [1.88, -2.4, -3.62], "O192": [1.84, 4.35, 0.47], "Hf148": [1.12, -2.74, 3.7], "Hf166": [4.22, -2.74, 1.7], "Hf236": [-3.75, -4.23, 0.16], "O178": [-5.33, -4.53, 2.77]}}, "run_times": ["r²SCAN relaxation in our DFT code (237 atoms): 120 s on 16 vCPUs (AMD EPYC).", "r²SCAN single point with a search for lower states in our DFT code, 4 runs (237 to 238 atoms): 243 to 1,532 s each on 16 vCPUs (AMD EPYC, Intel Xeon).", "sketches of the reaction's routes from a model of springs: 3 s on 2 vCPUs (Intel Xeon).", "searches for saddles and their ends with a learned potential, and not DFT (238 atoms): 51 s on one shared H100.", "r²SCAN single point in our DFT code, 4 runs (238 atoms): 59 to 210 s each on 16 vCPUs (AMD EPYC, Intel Xeon, Intel Xeon Platinum 8259CL).", "r²SCAN relaxation of a reaction's end in our DFT code, 8 runs (238 atoms): 147 to 566 s each on 16 vCPUs (AMD EPYC, AMD EPYC 9755, Intel Xeon, Intel Xeon 6975P-C).", "r²SCAN elastic band in our DFT code (238 atoms): 1,555 s on 16 vCPUs (AMD EPYC).", "HSE06 relaxation in our DFT code (237 atoms): 712 s on 16 vCPUs (AMD EPYC).", "HSE06 single point with a search for lower states in our DFT code, 4 runs (237 to 238 atoms): 1,194 to 1,960 s each on 32 vCPUs (AMD EPYC).", "HSE06 relaxation of a reaction's end in our DFT code, 2 runs (238 atoms): 1,006 to 1,688 s each on 16 vCPUs (Intel Xeon).", "HSE06 elastic band in our DFT code (238 atoms): 3,981 s on 32 vCPUs (AMD EPYC).", "HISS single point with a search for lower states in our DFT code, 4 runs (237 to 238 atoms): 1,207 to 2,977 s each on 32 vCPUs (AMD EPYC, Intel Xeon).", "r²SCAN displacements of hydrogen in our DFT code, 3 runs (238 atoms): 694 to 1,025 s each on 16 vCPUs (AMD EPYC 9755, Intel Xeon, Intel Xeon 6975P-C)."]}